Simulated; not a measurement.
{"material": "amorphous Ga₀.₉Sr₀.₁O₁.₄₅ on 4H-SiC", "family": "amorphous insulators on GaN and silicon carbide", "design": {"channel": "4H-SiC", "host": "Ga", "guest": "Sr", "share": 0.1, "nitrogen": 0}, "what": "one periodic stack of amorphous Ga₀.₉Sr₀.₁O₁.₄₅ and 4H-SiC(0001), with two interfaces", "formula": "Ga42Sr5C120H24O80Si120", "method": "Quenched from the melt with the learned potential PET-MAD, and partly relaxed in r²SCAN with the channel's inner planes held. The barriers use this stack's line-up, HSE06 edges for the channel, and dielectric-dependent PBE0 edges for the vibrating glass. The channel is two mirrored halves, whose backs are capped with hydrogen and face each other across a gap.", "check_against_measurements": {"summary": "Barriers for holes were compared with 18 photoemission values from three groups, mostly of simple oxides on GaN. A change of insulator within one group's values was 0.63 eV off, against 1.03 eV for predicting no change, but among the metal oxides alone it was hardly better than predicting no change. Barriers for electrons failed the same check (1.6 eV off, no better than no change), and oxynitrides, the interface's own dipole and the other properties are unchecked.", "properties": {"barrier for holes": {"bar": "missed, with an error in a change of 0.63 eV, where 0.5 was allowed and predicting no change gives 1.03", "least_change_taken_as_resolved": "0.65 eV"}}, "failed": {"barrier for electrons": "an error in a change of 1.63 eV, against a bar of 0.50 and 1.60 for predicting no change"}}, "known_limit": "Against 12 measured cases on GaN and SiC, ten of this method's conduction edges were within about 0.8 eV, as often high as low. MgO's was about 3 eV too low, and that of an oxide of Al and Ti 1.5 eV too high. So a change in the barrier for electrons between insulators was no better than predicting none.", "caveats": ["By our own rule, a cell is partly crystallised if its cations' strongest Bragg peak is over half a perfect crystal's. Glassy ones have 0.15 to 0.4 of it, and some lie between.", "The hybrid's gaps of these glasses can miss those of real films by about 2 eV either way. Silica's is 9.9 eV against a measured 8.9 (Afanas'ev and Stesmans, 2000), and MgO's barriers on GaN are 2.3 eV for holes and 0.1 for electrons, against a measured 1.2 and 2.8 (Supardan and colleagues, 2019)."], "quench_ps": 13.8, "partly_crystallised": false, "strongest_bragg_peak_of_the_cations": 0.199, "barriers_ev": {"electrons": -0.553, "holes": 2.3}, "r2scan_gap_at_one_k_point_ev": 2.099, "largest_force_left_ev_angstrom": 0.072, "structure_from_learned_potential": {"lattice_angstrom": [[9.228, 5.328, 0.0], [-9.228, 5.328, 0.0], [0.0, 0.0, 45.598]], "sites_fractional": [["Si", 1.0, 0.5009, 0.6008], ["Si", 0.1682, 0.836, 0.6011], ["Si", 0.0013, 0.0037, 0.6021], ["Si", 0.17, 0.3387, 0.6012], ["Si", 0.3337, 0.6716, 0.6007], ["Si", 0.3393, 0.1713, 0.6008], ["Si", 0.5012, 0.5053, 0.602], ["Si", 0.6686, 0.8363, 0.6015], ["Si", 0.5009, 0.0016, 0.6004], ["Si", 0.6685, 0.336, 0.6015], ["Si", 0.8326, 0.6688, 0.6004], ["Si", 0.8366, 0.1698, 0.6013], ["C", 0.1662, 0.6678, 0.5871], ["C", 0.3349, 0.0025, 0.5867], ["C", 0.1695, 0.1701, 0.5882], ["C", 0.3353, 0.5043, 0.5875], ["C", 0.5018, 0.8356, 0.5874], ["C", 0.5035, 0.3395, 0.5874], ["C", 0.6666, 0.6695, 0.5873], ["C", 0.8344, 0.0025, 0.5875], ["C", 0.6689, 0.1689, 0.5876], ["C", 0.8346, 0.5023, 0.5873], ["C", 0.0007, 0.8364, 0.5879], ["C", 0.002, 0.3355, 0.5874], ["Si", 0.1664, 0.6667, 0.5458], ["Si", 0.3334, 0.0004, 0.5457], ["Si", 0.167, 0.1671, 0.5463], ["Si", 0.3337, 0.5006, 0.5459], ["Si", 0.5004, 0.8337, 0.5459], ["Si", 0.5007, 0.3347, 0.5461], ["Si", 0.6664, 0.6669, 0.5459], ["Si", 0.8334, 0.0003, 0.5461], ["Si", 0.667, 0.1669, 0.546], ["Si", 0.8334, 0.5002, 0.5458], ["Si", 0.0002, 0.8341, 0.5462], ["Si", 0.0002, 0.3335, 0.5459], ["C", 0.1667, 0.5, 0.5321], ["C", 0.3333, 0.8333, 0.5321], ["C", 0.1667, 1.0, 0.5321], ["C", 0.3333, 0.3333, 0.5321], ["C", 0.5, 0.6667, 0.5321], ["C", 0.5, 0.1667, 0.5321], ["C", 0.6667, 0.5, 0.5321], ["C", 0.8333, 0.8333, 0.5321], ["C", 0.6667, 1.0, 0.5321], ["C", 0.8333, 0.3333, 0.5321], ["C", 0.0, 0.6667, 0.5321], ["C", 0.0, 0.1667, 0.5321], ["Si", 0.1667, 0.5, 0.4906], ["Si", 0.3333, 0.8333, 0.4906], ["Si", 0.1667, 1.0, 0.4906], ["Si", 0.3333, 0.3333, 0.4906], ["Si", 0.5, 0.6667, 0.4906], ["Si", 0.5, 0.1667, 0.4906], ["Si", 0.6667, 0.5, 0.4906], ["Si", 0.8333, 0.8333, 0.4906], ["Si", 0.6667, 1.0, 0.4906], ["Si", 0.8333, 0.3333, 0.4906], ["Si", 0.0, 0.6667, 0.4906], ["Si", 0.0, 0.1667, 0.4906], ["C", 0.1667, 0.6667, 0.4767], ["C", 0.3333, 0.0, 0.4767], ["C", 0.1667, 0.1667, 0.4767], ["C", 0.3333, 0.5, 0.4767], ["C", 0.5, 0.8333, 0.4767], ["C", 0.5, 0.3333, 0.4767], ["C", 0.6667, 0.6667, 0.4767], ["C", 0.8333, 0.0, 0.4767], ["C", 0.6667, 0.1667, 0.4767], ["C", 0.8333, 0.5, 0.4767], ["C", 0.0, 0.8333, 0.4767], ["C", 0.0, 0.3333, 0.4767], ["Si", 0.1667, 0.6667, 0.4353], ["Si", 0.3333, 0.0, 0.4353], ["Si", 0.1667, 0.1667, 0.4353], ["Si", 0.3333, 0.5, 0.4353], ["Si", 0.5, 0.8333, 0.4353], ["Si", 0.5, 0.3333, 0.4353], ["Si", 0.6667, 0.6667, 0.4353], ["Si", 0.8333, 0.0, 0.4353], ["Si", 0.6667, 0.1667, 0.4353], ["Si", 0.8333, 0.5, 0.4353], ["Si", 0.0, 0.8333, 0.4353], ["Si", 0.0, 0.3333, 0.4353], ["C", 1.0, 0.5, 0.4217], ["C", 0.1667, 0.8333, 0.4217], ["C", 0.0, 0.0, 0.4217], ["C", 0.1667, 0.3333, 0.4217], ["C", 0.3333, 0.6667, 0.4217], ["C", 0.3333, 0.1667, 0.4217], ["C", 0.5, 0.5, 0.4217], ["C", 0.6667, 0.8333, 0.4217], ["C", 0.5, 1.0, 0.4217], ["C", 0.6667, 0.3333, 0.4217], ["C", 0.8333, 0.6667, 0.4217], ["C", 0.8333, 0.1667, 0.4217], ["Si", 1.0, 0.5, 0.3801], ["Si", 0.1667, 0.8333, 0.3801], ["Si", 0.0, 0.0, 0.3801], ["Si", 0.1667, 0.3333, 0.3801], ["Si", 0.3333, 0.6667, 0.3801], ["Si", 0.3333, 0.1667, 0.3801], ["Si", 0.5, 0.5, 0.3801], ["Si", 0.6667, 0.8333, 0.3801], ["Si", 0.5, 1.0, 0.3801], ["Si", 0.6667, 0.3333, 0.3801], ["Si", 0.8333, 0.6667, 0.3801], ["Si", 0.8333, 0.1667, 0.3801], ["C", 0.1667, 0.6667, 0.3663], ["C", 0.3333, 0.0, 0.3663], ["C", 0.1667, 0.1667, 0.3663], ["C", 0.3333, 0.5, 0.3663], ["C", 0.5, 0.8333, 0.3663], ["C", 0.5, 0.3333, 0.3663], ["C", 0.6667, 0.6667, 0.3663], ["C", 0.8333, 0.0, 0.3663], ["C", 0.6667, 0.1667, 0.3663], ["C", 0.8333, 0.5, 0.3663], ["C", 0.0, 0.8333, 0.3663], ["C", 0.0, 0.3333, 0.3663], ["H", 0.1667, 0.6667, 0.3428], ["H", 0.3333, 0.0, 0.3428], ["H", 0.1667, 0.1667, 0.3428], ["H", 0.3333, 0.5, 0.3428], ["H", 0.5, 0.8333, 0.3428], ["H", 0.5, 0.3333, 0.3428], ["H", 0.6667, 0.6667, 0.3428], ["H", 0.8333, 0.0, 0.3428], ["H", 0.6667, 0.1667, 0.3428], ["H", 0.8333, 0.5, 0.3428], ["H", 0.0, 0.8333, 0.3428], ["H", 0.0, 0.3333, 0.3428], ["Si", 0.9973, 0.5019, 0.9986], ["Si", 0.1662, 0.8418, 0.9994], ["Si", 0.0006, 0.0065, 0.0009], ["Si", 0.1679, 0.3384, 0.0002], ["Si", 0.333, 0.6697, 0.9993], ["Si", 0.3358, 0.171, 0.0], ["Si", 0.5019, 0.5039, 0.0006], ["Si", 0.6677, 0.8383, 0.0012], ["Si", 0.4975, 0.0008, 0.9996], ["Si", 0.6662, 0.3378, 0.9991], ["Si", 0.8326, 0.6724, 0.0001], ["Si", 0.8308, 0.1699, 0.0002], ["C", 0.1652, 0.6709, 0.0121], ["C", 0.3334, 0.0039, 0.0139], ["C", 0.1687, 0.1714, 0.0137], ["C", 0.3341, 0.504, 0.0137], ["C", 0.4992, 0.8358, 0.0138], ["C", 0.5008, 0.3369, 0.0137], ["C", 0.6662, 0.6705, 0.0143], ["C", 0.8336, 0.0052, 0.0142], ["C", 0.6645, 0.1699, 0.0133], ["C", 0.8323, 0.5038, 0.0133], ["C", 0.9994, 0.838, 0.014], ["C", 0.9994, 0.3362, 0.0135], ["Si", 0.1662, 0.6674, 0.0544], ["Si", 0.3333, 0.0006, 0.0551], ["Si", 0.1672, 0.1675, 0.0552], ["Si", 0.3334, 0.5008, 0.0551], ["Si", 0.4996, 0.8336, 0.0551], ["Si", 0.5003, 0.3337, 0.0552], ["Si", 0.6665, 0.6671, 0.0554], ["Si", 0.8335, 0.0011, 0.0555], ["Si", 0.6662, 0.1673, 0.0549], ["Si", 0.8332, 0.5005, 0.0548], ["Si", 0.0, 0.8339, 0.0552], ["Si", 0.9998, 0.3339, 0.0549], ["C", 0.1667, 0.5, 0.0689], ["C", 0.3333, 0.8333, 0.0689], ["C", 0.1667, 1.0, 0.0689], ["C", 0.3333, 0.3333, 0.0689], ["C", 0.5, 0.6667, 0.0689], ["C", 0.5, 0.1667, 0.0689], ["C", 0.6667, 0.5, 0.0689], ["C", 0.8333, 0.8333, 0.0689], ["C", 0.6667, 1.0, 0.0689], ["C", 0.8333, 0.3333, 0.0689], ["C", 0.0, 0.6667, 0.0689], ["C", 0.0, 0.1667, 0.0689], ["Si", 0.1667, 0.5, 0.1104], ["Si", 0.3333, 0.8333, 0.1104], ["Si", 0.1667, 1.0, 0.1104], ["Si", 0.3333, 0.3333, 0.1104], ["Si", 0.5, 0.6667, 0.1104], ["Si", 0.5, 0.1667, 0.1104], ["Si", 0.6667, 0.5, 0.1104], ["Si", 0.8333, 0.8333, 0.1104], ["Si", 0.6667, 1.0, 0.1104], ["Si", 0.8333, 0.3333, 0.1104], ["Si", 0.0, 0.6667, 0.1104], ["Si", 0.0, 0.1667, 0.1104], ["C", 0.1667, 0.6667, 0.1243], ["C", 0.3333, 0.0, 0.1243], ["C", 0.1667, 0.1667, 0.1243], ["C", 0.3333, 0.5, 0.1243], ["C", 0.5, 0.8333, 0.1243], ["C", 0.5, 0.3333, 0.1243], ["C", 0.6667, 0.6667, 0.1243], ["C", 0.8333, 0.0, 0.1243], ["C", 0.6667, 0.1667, 0.1243], ["C", 0.8333, 0.5, 0.1243], ["C", 0.0, 0.8333, 0.1243], ["C", 0.0, 0.3333, 0.1243], ["Si", 0.1667, 0.6667, 0.1657], ["Si", 0.3333, 0.0, 0.1657], ["Si", 0.1667, 0.1667, 0.1657], ["Si", 0.3333, 0.5, 0.1657], ["Si", 0.5, 0.8333, 0.1657], ["Si", 0.5, 0.3333, 0.1657], ["Si", 0.6667, 0.6667, 0.1657], ["Si", 0.8333, 0.0, 0.1657], ["Si", 0.6667, 0.1667, 0.1657], ["Si", 0.8333, 0.5, 0.1657], ["Si", 0.0, 0.8333, 0.1657], ["Si", 0.0, 0.3333, 0.1657], ["C", 1.0, 0.5, 0.1793], ["C", 0.1667, 0.8333, 0.1793], ["C", 0.0, 0.0, 0.1793], ["C", 0.1667, 0.3333, 0.1793], ["C", 0.3333, 0.6667, 0.1793], ["C", 0.3333, 0.1667, 0.1793], ["C", 0.5, 0.5, 0.1793], ["C", 0.6667, 0.8333, 0.1793], ["C", 0.5, 1.0, 0.1793], ["C", 0.6667, 0.3333, 0.1793], ["C", 0.8333, 0.6667, 0.1793], ["C", 0.8333, 0.1667, 0.1793], ["Si", 1.0, 0.5, 0.2209], ["Si", 0.1667, 0.8333, 0.2209], ["Si", 0.0, 0.0, 0.2209], ["Si", 0.1667, 0.3333, 0.2209], ["Si", 0.3333, 0.6667, 0.2209], ["Si", 0.3333, 0.1667, 0.2209], ["Si", 0.5, 0.5, 0.2209], ["Si", 0.6667, 0.8333, 0.2209], ["Si", 0.5, 1.0, 0.2209], ["Si", 0.6667, 0.3333, 0.2209], ["Si", 0.8333, 0.6667, 0.2209], ["Si", 0.8333, 0.1667, 0.2209], ["C", 0.1667, 0.6667, 0.2347], ["C", 0.3333, 0.0, 0.2347], ["C", 0.1667, 0.1667, 0.2347], ["C", 0.3333, 0.5, 0.2347], ["C", 0.5, 0.8333, 0.2347], ["C", 0.5, 0.3333, 0.2347], ["C", 0.6667, 0.6667, 0.2347], ["C", 0.8333, 0.0, 0.2347], ["C", 0.6667, 0.1667, 0.2347], ["C", 0.8333, 0.5, 0.2347], ["C", 0.0, 0.8333, 0.2347], ["C", 0.0, 0.3333, 0.2347], ["H", 0.1667, 0.6667, 0.2582], ["H", 0.3333, 0.0, 0.2582], ["H", 0.1667, 0.1667, 0.2582], ["H", 0.3333, 0.5, 0.2582], ["H", 0.5, 0.8333, 0.2582], ["H", 0.5, 0.3333, 0.2582], ["H", 0.6667, 0.6667, 0.2582], ["H", 0.8333, 0.0, 0.2582], ["H", 0.6667, 0.1667, 0.2582], ["H", 0.8333, 0.5, 0.2582], ["H", 0.0, 0.8333, 0.2582], ["H", 0.0, 0.3333, 0.2582], ["O", 0.6536, 0.966, 0.9141], ["Ga", 0.1468, 0.0845, 0.8784], ["Ga", 0.7345, 0.3987, 0.7079], ["Sr", 0.3625, 0.4819, 0.745], ["Ga", 0.5004, 0.3511, 0.9353], ["O", 0.9129, 0.6235, 0.8566], ["O", 0.5352, 0.0935, 0.8431], ["O", 0.7082, 0.7314, 0.8701], ["O", 0.3711, 0.0358, 0.7441], ["O", 0.1076, 0.5762, 0.7433], ["O", 0.3104, 0.0938, 0.8637], ["O", 0.9127, 0.3242, 0.852], ["O", 0.9208, 0.614, 0.7883], ["Ga", 0.0469, 0.3476, 0.8226], ["Ga", 0.8736, 0.9807, 0.8286], ["O", 0.103, 0.9962, 0.7066], ["Ga", 0.5075, 0.1704, 0.6567], ["O", 0.849, 0.3306, 0.9044], ["Ga", 0.2614, 0.4349, 0.8745], ["Ga", 0.6579, 0.654, 0.6653], ["O", 0.2062, 0.5082, 0.8397], ["Ga", 0.8296, 0.3356, 0.9442], ["O", 0.1182, 0.0949, 0.7617], ["O", 0.3369, 0.6665, 0.9634], ["O", 0.9029, 0.4175, 0.6903], ["O", 0.7322, 0.5463, 0.6868], ["O", 0.1641, 0.8692, 0.9637], ["Ga", 0.9986, 0.8428, 0.9414], ["O", 0.6866, 0.1469, 0.7411], ["O", 0.909, 0.1368, 0.6893], ["Ga", 0.3426, 0.9976, 0.8322], ["Ga", 0.856, 0.6698, 0.8208], ["Ga", 0.9473, 0.4773, 0.7658], ["O", 0.8326, 0.6909, 0.9644], ["O", 0.6783, 0.8374, 0.6378], ["Sr", 0.1813, 0.7051, 0.8836], ["O", 0.4942, 0.0006, 0.6365], ["O", 0.3449, 0.8787, 0.9156], ["O", 0.5009, 0.6823, 0.9223], ["Ga", 0.6083, 0.5266, 0.8714], ["Ga", 0.1081, 0.5858, 0.7024], ["O", 0.0014, 0.0161, 0.9646], ["Ga", 0.3257, 0.5336, 0.6598], ["O", 0.9704, 0.1537, 0.9193], ["O", 0.3369, 0.3578, 0.7931], ["O", 0.6676, 0.3389, 0.9625], ["Ga", 0.8368, 0.4286, 0.8704], ["Ga", 0.9605, 0.8151, 0.7007], ["Ga", 0.3365, 0.0197, 0.9373], ["O", 0.8059, 0.8269, 0.6844], ["O", 0.8499, 0.1697, 0.6377], ["O", 0.3272, 0.3497, 0.92], ["O", 0.1796, 0.3454, 0.9642], ["Sr", 0.6839, 0.1465, 0.796], ["O", 0.1617, 0.0402, 0.9184], ["O", 0.4805, 0.9858, 0.964], ["O", 0.17, 0.832, 0.6363], ["Ga", 0.785, 0.6155, 0.7594], ["Ga", 0.7725, 0.0619, 0.7205], ["O", 0.7743, 0.4451, 0.7467], ["O", 0.9413, 0.3438, 0.7903], ["Ga", 0.3681, 0.7036, 0.8308], ["O", 0.8177, 0.6576, 0.6363], ["O", 0.8004, 0.031, 0.8622], ["O", 0.3455, 0.1768, 0.9637], ["O", 0.466, 0.7652, 0.7481], ["Ga", 0.5062, 0.1794, 0.876], ["O", 0.3711, 0.0207, 0.6828], ["Ga", 0.8125, 0.0035, 0.9387], ["Ga", 0.9227, 0.2059, 0.8835], ["Ga", 0.4779, 0.5041, 0.8147], ["Ga", 0.6171, 0.7988, 0.7746], ["O", 0.4841, 0.6237, 0.6882], ["O", 0.3336, 0.2878, 0.7177], ["O", 0.9948, 0.9345, 0.8588], ["O", 0.1768, 0.3563, 0.6374], ["O", 0.6, 0.9616, 0.6978], ["O", 0.6444, 0.3693, 0.8675], ["Ga", 0.4776, 0.7742, 0.7079], ["Ga", 0.6379, 0.8653, 0.8787], ["O", 0.4524, 0.7733, 0.8657], ["Ga", 0.8824, 0.5572, 0.6603], ["O", 0.4255, 0.4599, 0.856], ["O", 0.6261, 0.6269, 0.7653], ["O", 0.4957, 0.5226, 0.6386], ["O", 0.8333, 0.8452, 0.9213], ["Ga", 0.892, 0.7808, 0.8846], ["O", 0.7868, 0.9393, 0.7479], ["O", 0.6763, 0.8465, 0.9653], ["O", 0.7048, 0.9374, 0.8048], ["O", 0.2073, 0.5112, 0.9044], ["O", 0.9982, 0.0128, 0.6379], ["O", 0.0009, 0.7388, 0.9092], ["O", 0.9365, 0.7768, 0.7421], ["O", 0.3331, 0.6816, 0.637], ["Ga", 0.2535, 0.1078, 0.7318], ["O", 0.0372, 0.1661, 0.816], ["O", 0.9823, 0.4859, 0.9632], ["O", 0.3574, 0.1807, 0.6363], ["O", 0.6353, 0.5188, 0.9133], ["O", 0.2722, 0.8035, 0.8231], ["O", 0.1589, 0.4501, 0.6857], ["O", 0.2594, 0.0375, 0.8023], ["Ga", 0.4763, 0.8425, 0.9351], ["O", 0.8187, 0.1665, 0.9638], ["Ga", 0.8363, 0.9871, 0.6593], ["Ga", 0.9414, 0.9318, 0.763], ["Ga", 0.1998, 0.1686, 0.7983], ["Sr", 0.2176, 0.8187, 0.7697], ["O", 0.9046, 0.8526, 0.8029], ["Ga", 0.5101, 0.0701, 0.716], ["Ga", 0.3167, 0.8571, 0.6605], ["O", 0.4574, 0.6596, 0.8022], ["O", 0.1177, 0.2414, 0.8717], ["Sr", 0.1979, 0.1846, 0.6727], ["O", 0.4846, 0.1862, 0.9158], ["O", 0.6676, 0.3298, 0.6373], ["O", 0.0248, 0.6941, 0.6865], ["Ga", 0.1497, 0.1943, 0.9374], ["Ga", 0.6637, 0.676, 0.9384], ["O", 0.6603, 0.5487, 0.8254], ["Ga", 0.3222, 0.5184, 0.9359], ["Ga", 0.9744, 0.321, 0.6652], ["O", 0.9859, 0.4875, 0.6373], ["O", 0.2989, 0.7407, 0.6936], ["O", 0.5147, 0.5059, 0.9644], ["O", 0.5881, 0.2393, 0.6939]]}, "structure_after_r2scan": {"lattice_angstrom": [[9.228, 5.328, 0.0], [-9.228, 5.328, 0.0], [0.0, 0.0, 45.598]], "sites_fractional": [["Si", 0.9987, 0.497, 0.6009], ["Si", 0.167, 0.8326, 0.6012], ["Si", 0.9992, 0.9995, 0.602], ["Si", 0.1698, 0.3347, 0.6008], ["Si", 0.3323, 0.6681, 0.6007], ["Si", 0.3386, 0.1675, 0.601], ["Si", 0.5003, 0.5021, 0.6015], ["Si", 0.6672, 0.833, 0.6013], ["Si", 0.4998, 0.998, 0.6004], ["Si", 0.6674, 0.3325, 0.6017], ["Si", 0.8307, 0.6645, 0.6006], ["Si", 0.8358, 0.1665, 0.6013], ["C", 0.1651, 0.6648, 0.5873], ["C", 0.3339, 0.9994, 0.5868], ["C", 0.1685, 0.166, 0.5883], ["C", 0.3344, 0.5017, 0.5874], ["C", 0.5004, 0.8323, 0.5874], ["C", 0.5026, 0.3364, 0.5876], ["C", 0.6661, 0.6669, 0.5872], ["C", 0.8332, 0.9996, 0.5874], ["C", 0.6681, 0.1661, 0.5878], ["C", 0.8334, 0.499, 0.5874], ["C", 0.9992, 0.8328, 0.5882], ["C", 0.0016, 0.3325, 0.5874], ["Si", 0.1662, 0.6661, 0.5459], ["Si", 0.3332, 0.9999, 0.5458], ["Si", 0.1669, 0.1662, 0.5463], ["Si", 0.3335, 0.5003, 0.5459], ["Si", 0.5001, 0.833, 0.5459], ["Si", 0.5007, 0.3342, 0.5461], ["Si", 0.6664, 0.6666, 0.5459], ["Si", 0.8331, 0.9998, 0.546], ["Si", 0.6669, 0.1665, 0.5461], ["Si", 0.8331, 0.4996, 0.5459], ["Si", 0.9999, 0.8333, 0.5463], ["Si", 0.0002, 0.3331, 0.5459], ["C", 0.1667, 0.5, 0.5321], ["C", 0.3333, 0.8333, 0.5321], ["C", 0.1667, 1.0, 0.5321], ["C", 0.3333, 0.3333, 0.5321], ["C", 0.5, 0.6667, 0.5321], ["C", 0.5, 0.1667, 0.5321], ["C", 0.6667, 0.5, 0.5321], ["C", 0.8333, 0.8333, 0.5321], ["C", 0.6667, 1.0, 0.5321], ["C", 0.8333, 0.3333, 0.5321], ["C", 0.0, 0.6667, 0.5321], ["C", 0.0, 0.1667, 0.5321], ["Si", 0.1667, 0.5, 0.4906], ["Si", 0.3333, 0.8333, 0.4906], ["Si", 0.1667, 1.0, 0.4906], ["Si", 0.3333, 0.3333, 0.4906], ["Si", 0.5, 0.6667, 0.4906], ["Si", 0.5, 0.1667, 0.4906], ["Si", 0.6667, 0.5, 0.4906], ["Si", 0.8333, 0.8333, 0.4906], ["Si", 0.6667, 1.0, 0.4906], ["Si", 0.8333, 0.3333, 0.4906], ["Si", 0.0, 0.6667, 0.4906], ["Si", 0.0, 0.1667, 0.4906], ["C", 0.1667, 0.6667, 0.4767], ["C", 0.3333, 0.0, 0.4767], ["C", 0.1667, 0.1667, 0.4767], ["C", 0.3333, 0.5, 0.4767], ["C", 0.5, 0.8333, 0.4767], ["C", 0.5, 0.3333, 0.4767], ["C", 0.6667, 0.6667, 0.4767], ["C", 0.8333, 0.0, 0.4767], ["C", 0.6667, 0.1667, 0.4767], ["C", 0.8333, 0.5, 0.4767], ["C", 0.0, 0.8333, 0.4767], ["C", 0.0, 0.3333, 0.4767], ["Si", 0.1667, 0.6667, 0.4353], ["Si", 0.3333, 0.0, 0.4353], ["Si", 0.1667, 0.1667, 0.4353], ["Si", 0.3333, 0.5, 0.4353], ["Si", 0.5, 0.8333, 0.4353], ["Si", 0.5, 0.3333, 0.4353], ["Si", 0.6667, 0.6667, 0.4353], ["Si", 0.8333, 0.0, 0.4353], ["Si", 0.6667, 0.1667, 0.4353], ["Si", 0.8333, 0.5, 0.4353], ["Si", 0.0, 0.8333, 0.4353], ["Si", 0.0, 0.3333, 0.4353], ["C", 1.0, 0.5, 0.4217], ["C", 0.1667, 0.8333, 0.4217], ["C", 0.0, 0.0, 0.4217], ["C", 0.1667, 0.3333, 0.4217], ["C", 0.3333, 0.6667, 0.4217], ["C", 0.3333, 0.1667, 0.4217], ["C", 0.5, 0.5, 0.4217], ["C", 0.6667, 0.8333, 0.4217], ["C", 0.5, 1.0, 0.4217], ["C", 0.6667, 0.3333, 0.4217], ["C", 0.8333, 0.6667, 0.4217], ["C", 0.8333, 0.1667, 0.4217], ["Si", 1.0, 0.5, 0.3801], ["Si", 0.1667, 0.8333, 0.3801], ["Si", 0.0, 0.0, 0.3801], ["Si", 0.1667, 0.3333, 0.3801], ["Si", 0.3333, 0.6667, 0.3801], ["Si", 0.3333, 0.1667, 0.3801], ["Si", 0.5, 0.5, 0.3801], ["Si", 0.6667, 0.8333, 0.3801], ["Si", 0.5, 1.0, 0.3801], ["Si", 0.6667, 0.3333, 0.3801], ["Si", 0.8333, 0.6667, 0.3801], ["Si", 0.8333, 0.1667, 0.3801], ["C", 0.1667, 0.6667, 0.3663], ["C", 0.3333, 0.0, 0.3663], ["C", 0.1667, 0.1667, 0.3663], ["C", 0.3333, 0.5, 0.3663], ["C", 0.5, 0.8333, 0.3663], ["C", 0.5, 0.3333, 0.3663], ["C", 0.6667, 0.6667, 0.3663], ["C", 0.8333, 0.0, 0.3663], ["C", 0.6667, 0.1667, 0.3663], ["C", 0.8333, 0.5, 0.3663], ["C", 0.0, 0.8333, 0.3663], ["C", 0.0, 0.3333, 0.3663], ["H", 0.1667, 0.6667, 0.3428], ["H", 0.3333, 0.0, 0.3428], ["H", 0.1667, 0.1667, 0.3428], ["H", 0.3333, 0.5, 0.3428], ["H", 0.5, 0.8333, 0.3428], ["H", 0.5, 0.3333, 0.3428], ["H", 0.6667, 0.6667, 0.3428], ["H", 0.8333, 0.0, 0.3428], ["H", 0.6667, 0.1667, 0.3428], ["H", 0.8333, 0.5, 0.3428], ["H", 0.0, 0.8333, 0.3428], ["H", 0.0, 0.3333, 0.3428], ["Si", 0.9962, 0.4967, 0.9982], ["Si", 0.1655, 0.8363, 0.9996], ["Si", 0.9994, 0.0009, 0.001], ["Si", 0.1672, 0.3333, 1.0], ["Si", 0.333, 0.6647, 0.9992], ["Si", 0.3348, 0.1662, 0.0001], ["Si", 0.5007, 0.4991, 0.0005], ["Si", 0.6665, 0.8335, 0.0012], ["Si", 0.4965, 0.9959, 0.9999], ["Si", 0.6655, 0.3327, 0.9991], ["Si", 0.8317, 0.6673, 0.0002], ["Si", 0.8301, 0.1647, 0.0002], ["C", 0.165, 0.6663, 0.0117], ["C", 0.3327, 0.9996, 0.0139], ["C", 0.1676, 0.1667, 0.0135], ["C", 0.3332, 0.4994, 0.0136], ["C", 0.4986, 0.8314, 0.0138], ["C", 0.5002, 0.3327, 0.0135], ["C", 0.6654, 0.6661, 0.0141], ["C", 0.8329, 0.0005, 0.0141], ["C", 0.6641, 0.1655, 0.0132], ["C", 0.8318, 0.4996, 0.0131], ["C", 0.9987, 0.8333, 0.0139], ["C", 0.9991, 0.332, 0.0132], ["Si", 0.1661, 0.6664, 0.0543], ["Si", 0.3332, 0.9999, 0.0552], ["Si", 0.1669, 0.1667, 0.0551], ["Si", 0.3333, 0.5, 0.0551], ["Si", 0.4994, 0.8327, 0.0552], ["Si", 0.5003, 0.333, 0.0551], ["Si", 0.6662, 0.6663, 0.0554], ["Si", 0.8333, 0.0004, 0.0554], ["Si", 0.666, 0.1666, 0.0549], ["Si", 0.833, 0.4997, 0.0548], ["Si", 0.9998, 0.8331, 0.0552], ["Si", 0.9998, 0.3331, 0.0548], ["C", 0.1667, 0.5, 0.0689], ["C", 0.3333, 0.8333, 0.0689], ["C", 0.1667, 1.0, 0.0689], ["C", 0.3333, 0.3333, 0.0689], ["C", 0.5, 0.6667, 0.0689], ["C", 0.5, 0.1667, 0.0689], ["C", 0.6667, 0.5, 0.0689], ["C", 0.8333, 0.8333, 0.0689], ["C", 0.6667, 1.0, 0.0689], ["C", 0.8333, 0.3333, 0.0689], ["C", 0.0, 0.6667, 0.0689], ["C", 0.0, 0.1667, 0.0689], ["Si", 0.1667, 0.5, 0.1104], ["Si", 0.3333, 0.8333, 0.1104], ["Si", 0.1667, 1.0, 0.1104], ["Si", 0.3333, 0.3333, 0.1104], ["Si", 0.5, 0.6667, 0.1104], ["Si", 0.5, 0.1667, 0.1104], ["Si", 0.6667, 0.5, 0.1104], ["Si", 0.8333, 0.8333, 0.1104], ["Si", 0.6667, 1.0, 0.1104], ["Si", 0.8333, 0.3333, 0.1104], ["Si", 0.0, 0.6667, 0.1104], ["Si", 0.0, 0.1667, 0.1104], ["C", 0.1667, 0.6667, 0.1243], ["C", 0.3333, 0.0, 0.1243], ["C", 0.1667, 0.1667, 0.1243], ["C", 0.3333, 0.5, 0.1243], ["C", 0.5, 0.8333, 0.1243], ["C", 0.5, 0.3333, 0.1243], ["C", 0.6667, 0.6667, 0.1243], ["C", 0.8333, 0.0, 0.1243], ["C", 0.6667, 0.1667, 0.1243], ["C", 0.8333, 0.5, 0.1243], ["C", 0.0, 0.8333, 0.1243], ["C", 0.0, 0.3333, 0.1243], ["Si", 0.1667, 0.6667, 0.1657], ["Si", 0.3333, 0.0, 0.1657], ["Si", 0.1667, 0.1667, 0.1657], ["Si", 0.3333, 0.5, 0.1657], ["Si", 0.5, 0.8333, 0.1657], ["Si", 0.5, 0.3333, 0.1657], ["Si", 0.6667, 0.6667, 0.1657], ["Si", 0.8333, 0.0, 0.1657], ["Si", 0.6667, 0.1667, 0.1657], ["Si", 0.8333, 0.5, 0.1657], ["Si", 0.0, 0.8333, 0.1657], ["Si", 0.0, 0.3333, 0.1657], ["C", 1.0, 0.5, 0.1793], ["C", 0.1667, 0.8333, 0.1793], ["C", 0.0, 0.0, 0.1793], ["C", 0.1667, 0.3333, 0.1793], ["C", 0.3333, 0.6667, 0.1793], ["C", 0.3333, 0.1667, 0.1793], ["C", 0.5, 0.5, 0.1793], ["C", 0.6667, 0.8333, 0.1793], ["C", 0.5, 1.0, 0.1793], ["C", 0.6667, 0.3333, 0.1793], ["C", 0.8333, 0.6667, 0.1793], ["C", 0.8333, 0.1667, 0.1793], ["Si", 1.0, 0.5, 0.2209], ["Si", 0.1667, 0.8333, 0.2209], ["Si", 0.0, 0.0, 0.2209], ["Si", 0.1667, 0.3333, 0.2209], ["Si", 0.3333, 0.6667, 0.2209], ["Si", 0.3333, 0.1667, 0.2209], ["Si", 0.5, 0.5, 0.2209], ["Si", 0.6667, 0.8333, 0.2209], ["Si", 0.5, 1.0, 0.2209], ["Si", 0.6667, 0.3333, 0.2209], ["Si", 0.8333, 0.6667, 0.2209], ["Si", 0.8333, 0.1667, 0.2209], ["C", 0.1667, 0.6667, 0.2347], ["C", 0.3333, 0.0, 0.2347], ["C", 0.1667, 0.1667, 0.2347], ["C", 0.3333, 0.5, 0.2347], ["C", 0.5, 0.8333, 0.2347], ["C", 0.5, 0.3333, 0.2347], ["C", 0.6667, 0.6667, 0.2347], ["C", 0.8333, 0.0, 0.2347], ["C", 0.6667, 0.1667, 0.2347], ["C", 0.8333, 0.5, 0.2347], ["C", 0.0, 0.8333, 0.2347], ["C", 0.0, 0.3333, 0.2347], ["H", 0.1667, 0.6667, 0.2582], ["H", 0.3333, 0.0, 0.2582], ["H", 0.1667, 0.1667, 0.2582], ["H", 0.3333, 0.5, 0.2582], ["H", 0.5, 0.8333, 0.2582], ["H", 0.5, 0.3333, 0.2582], ["H", 0.6667, 0.6667, 0.2582], ["H", 0.8333, 0.0, 0.2582], ["H", 0.6667, 0.1667, 0.2582], ["H", 0.8333, 0.5, 0.2582], ["H", 0.0, 0.8333, 0.2582], ["H", 0.0, 0.3333, 0.2582], ["O", 0.6508, 0.9516, 0.9139], ["Ga", 0.1394, 0.0554, 0.8787], ["Ga", 0.726, 0.3805, 0.7079], ["Sr", 0.3573, 0.451, 0.7456], ["Ga", 0.4982, 0.3312, 0.9359], ["O", 0.9055, 0.5921, 0.8574], ["O", 0.5263, 0.0629, 0.8433], ["O", 0.7006, 0.7009, 0.87], ["O", 0.361, 0.0056, 0.7437], ["O", 0.0953, 0.5484, 0.7427], ["O", 0.2996, 0.0537, 0.865], ["O", 0.9001, 0.2887, 0.8515], ["O", 0.9151, 0.5856, 0.7886], ["Ga", 0.0405, 0.3157, 0.8231], ["Ga", 0.8641, 0.9476, 0.8292], ["O", 0.0926, 0.974, 0.7056], ["Ga", 0.5041, 0.1574, 0.6569], ["O", 0.8482, 0.3128, 0.9047], ["Ga", 0.2573, 0.4048, 0.8761], ["Ga", 0.6486, 0.6367, 0.6654], ["O", 0.1986, 0.475, 0.8405], ["Ga", 0.8286, 0.3248, 0.9443], ["O", 0.1113, 0.0649, 0.7618], ["O", 0.3418, 0.6591, 0.9631], ["O", 0.8925, 0.3982, 0.6901], ["O", 0.7173, 0.5238, 0.6867], ["O", 0.1629, 0.8601, 0.9637], ["Ga", 0.9976, 0.8332, 0.9412], ["O", 0.6781, 0.12, 0.7426], ["O", 0.8962, 0.1155, 0.6899], ["Ga", 0.3333, 0.9633, 0.8327], ["Ga", 0.8501, 0.6388, 0.8215], ["Ga", 0.938, 0.4472, 0.7658], ["O", 0.8308, 0.6824, 0.9643], ["O", 0.6736, 0.8305, 0.6376], ["Sr", 0.1758, 0.6815, 0.8856], ["O", 0.493, 0.9933, 0.6365], ["O", 0.3438, 0.8609, 0.9162], ["O", 0.5046, 0.6697, 0.9215], ["Ga", 0.6033, 0.4962, 0.872], ["Ga", 0.0958, 0.5656, 0.702], ["O", 0.9986, 0.0063, 0.9645], ["Ga", 0.3179, 0.5194, 0.6591], ["O", 0.9682, 0.1376, 0.9193], ["O", 0.3321, 0.325, 0.7936], ["O", 0.6651, 0.33, 0.9622], ["Ga", 0.8289, 0.3976, 0.8703], ["Ga", 0.949, 0.7924, 0.7006], ["Ga", 0.3346, 0.0017, 0.9383], ["O", 0.796, 0.8075, 0.6844], ["O", 0.8483, 0.1629, 0.6377], ["O", 0.3263, 0.3326, 0.9194], ["O", 0.181, 0.3363, 0.9638], ["Sr", 0.6814, 0.1184, 0.7975], ["O", 0.1559, 0.022, 0.919], ["O", 0.4782, 0.9771, 0.9642], ["O", 0.169, 0.8277, 0.6365], ["Ga", 0.7809, 0.591, 0.7603], ["Ga", 0.7627, 0.0349, 0.7215], ["O", 0.7667, 0.4205, 0.7467], ["O", 0.9393, 0.3172, 0.7904], ["Ga", 0.359, 0.669, 0.8317], ["O", 0.8107, 0.6463, 0.6366], ["O", 0.7922, 0.9972, 0.863], ["O", 0.3438, 0.1686, 0.9636], ["O", 0.4529, 0.7342, 0.7495], ["Ga", 0.4974, 0.1467, 0.8766], ["O", 0.3661, 0.0041, 0.683], ["Ga", 0.8095, 0.9905, 0.939], ["Ga", 0.9145, 0.1749, 0.8831], ["Ga", 0.4712, 0.4707, 0.8156], ["Ga", 0.6068, 0.7671, 0.7754], ["O", 0.4713, 0.602, 0.6884], ["O", 0.328, 0.2592, 0.7177], ["O", 0.9882, 0.9056, 0.8588], ["O", 0.1804, 0.3473, 0.6369], ["O", 0.5886, 0.9343, 0.6994], ["O", 0.6358, 0.3371, 0.8681], ["Ga", 0.4614, 0.7478, 0.7093], ["Ga", 0.6277, 0.8325, 0.8807], ["O", 0.4448, 0.7446, 0.8661], ["Ga", 0.8653, 0.5334, 0.6593], ["O", 0.4199, 0.4286, 0.8568], ["O", 0.6197, 0.5992, 0.7655], ["O", 0.4932, 0.5168, 0.638], ["O", 0.8284, 0.8296, 0.9208], ["Ga", 0.884, 0.7556, 0.885], ["O", 0.7779, 0.9112, 0.7486], ["O", 0.6722, 0.8384, 0.9651], ["O", 0.6962, 0.905, 0.8054], ["O", 0.2089, 0.4909, 0.9048], ["O", 0.9927, 0.0038, 0.6379], ["O", 0.9972, 0.7224, 0.9098], ["O", 0.9288, 0.7515, 0.742], ["O", 0.3296, 0.674, 0.6374], ["Ga", 0.2441, 0.077, 0.7309], ["O", 0.0274, 0.1331, 0.8157], ["O", 0.9799, 0.4784, 0.9628], ["O", 0.3582, 0.1747, 0.6366], ["O", 0.633, 0.4978, 0.9139], ["O", 0.2665, 0.771, 0.823], ["O", 0.1483, 0.4321, 0.6849], ["O", 0.25, 0.0044, 0.8031], ["Ga", 0.4777, 0.8296, 0.9363], ["O", 0.8175, 0.1575, 0.9637], ["Ga", 0.8295, 0.9705, 0.6596], ["Ga", 0.9329, 0.9041, 0.7636], ["Ga", 0.1923, 0.1364, 0.7984], ["Sr", 0.2139, 0.7874, 0.7696], ["O", 0.8946, 0.82, 0.8033], ["Ga", 0.5044, 0.0479, 0.7163], ["Ga", 0.3118, 0.8412, 0.6605], ["O", 0.4508, 0.6261, 0.8033], ["O", 0.1117, 0.2126, 0.8713], ["Sr", 0.1914, 0.1674, 0.6721], ["O", 0.4782, 0.165, 0.9161], ["O", 0.6672, 0.3258, 0.6378], ["O", 0.0104, 0.6713, 0.6858], ["Ga", 0.1482, 0.1801, 0.9378], ["Ga", 0.6634, 0.6584, 0.9386], ["O", 0.6545, 0.5144, 0.8254], ["Ga", 0.3264, 0.5047, 0.9364], ["Ga", 0.9637, 0.3037, 0.6658], ["O", 0.9818, 0.4787, 0.6372], ["O", 0.287, 0.7226, 0.6943], ["O", 0.5103, 0.4972, 0.9641], ["O", 0.5902, 0.2157, 0.6938]]}, "definitions": "The barrier for holes is the channel's valence edge less the insulator's, and that for electrons is the insulator's conduction edge less the channel's. By our own rule, the glass's valence edge passes over one filled level for every 20 anions, which in oxides usually puts it 0.2 to 0.7 eV under the highest, and with nitrogen can put it further. Its conduction edge passes over up to as many empty levels that are spread over fewer than ten atoms.", "run_times": ["r²SCAN and HSE06 on the channel's crystal (8 atoms): 8 s on 16 vCPUs (Intel Xeon).", "melt, quench and vibrations of the glass with PET-MAD, 6 runs (120 atoms): 3,302 to 3,759 s each on 4 vCPUs (AMD EPYC).", "r²SCAN relaxation of the glass in the DFT code, 6 runs (120 atoms): 122 to 417 s each on 16 vCPUs (AMD EPYC, Intel Xeon).", "levels of the glass in the DFT code, once with HSE06 and twice with dielectric-dependent PBE0, 6 runs (120 atoms): 398 to 7,417 s each on 16 vCPUs (AMD EPYC, Intel Xeon).", "melt and quench of the insulator on the channel with PET-MAD, 10 runs (295 atoms): 1,034 to 2,156 s each on 16 vCPUs (AMD EPYC, Intel Xeon).", "r²SCAN relaxation of the stack in the DFT code, 10 runs (391 atoms): 227 to 566 s each on 16 vCPUs (AMD EPYC, Intel Xeon)."]}